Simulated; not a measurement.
{"formula": "LaC2", "space_group": "I4/mmm", "property": "surface energy and work function", "of": {"face": "(0 0 1)", "termination": "C, with La at 0.64 Å beneath it as cut"}, "method": {"name": "r²SCAN on a slab", "program": "dft", "known_error": "In our r²SCAN tests, work functions were 0.2 eV too low on average and up to 0.7 (37 faces of 16 crystals), and five elements' mean surface energies within 21% of measurement; compounds' are untested."}, "notes": ["Those differ slightly, which adds to the error of any difference between the runs, and can by itself fail a check.", "The surface stress is rough: in our test on one face of a metal, it went from 0.8 to 1.9 N/m with the mesh and the thickness.", "The cut breaks 12.8 La–C (2.64 Å) bonds per nm², for the two new faces together.", "The slab is bare and stoichiometric. A learned potential (PET-OMat) chose its cut and starting positions, from which r²SCAN relaxed it. A reconstruction may have been missed, and no other thickness was tried."], "values": {"surface_energy_J_per_m2": 0.91, "work_function_eV": 3.89, "tensile_surface_stress_averaged_over_directions_N_per_m": 1.3, "outer_atoms_move_out_from_slab_middle_A": {"C": -0.03}}, "structure": {"cell": {"a": 3.954, "c": 6.577}, "sites": [["La", "2a", 0, 0, 0], ["C", "4e", 0, 0, 0.4021]], "relaxed_in": "r²SCAN", "starting_structure": "a measured one from the Crystallography Open Database", "slab": {"atoms": 15, "thickness_A": 16.4, "surface_cell": {"a": 3.95, "b": 3.95, "gamma": 90.0}}}, "ground_state": {"method": "r²SCAN", "program": "dft", "energy_above_hull_meV_per_atom": 0, "magnetic_order": "none"}, "run_times": {"this_property": ["The learned potential PET-OMat, first guess at the structure, which DFT may not use (3 atoms): 10 s on 4 vCPUs (AMD EPYC).", "The learned potential PET-OMat, screening and relaxations of candidate slabs, 3 runs (at most 112 atoms): from 35 s (1 face) to 2.2 min (13 faces) on 16 vCPUs, summing to 3.4 min.", "r²SCAN relaxation in a fixed cell, 3 runs (cell with vacuum): from 12 s (15 atoms, 100 k-points, 5 steps) to 71 s (30 atoms, 54 k-points, 6 steps) on 16 vCPUs (AMD EPYC), summing to 98 s.", "r²SCAN single point, 2 runs: 16 s (6 atoms, 2,080 k-points) and 18 s (18 atoms, 169 k-points, cell with vacuum) on 16 vCPUs (AMD EPYC).", "r²SCAN single point, 3 runs: from 18 s (3 atoms, 3,920 k-points) to 23 s (15 atoms, 196 k-points, cell with vacuum) on 4 vCPUs (AMD EPYC), summing to 60 s.", "r²SCAN single point (30 atoms, 104 k-points, cell with vacuum): 75 s on 16 vCPUs (AMD EPYC).", "Together these used 1.9 vCPU-hours.", "These runs were for 3 cuts of its faces together."]}}